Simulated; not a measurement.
{"property": "migration barrier of a dopant or an impurity", "host": "SnO2", "host_structure": "rutile", "guest": "N", "defect": "interstitial N", "charge": 3, "unpaired_electrons": 0, "choice_of_charge": "A rough first look in r²SCAN tried the charges +3, +1, −1 and −3, and set aside −3, for which it had no lowest form that held its carriers. This one was taken as the lowest of the rest over part of the gap. It needn't be the stable one at a given Fermi level.", "definition": "The highest point of the lowest path that was found on which the guest can travel without end in at least one direction, counted from the defect's lowest form (a form is a relaxed local minimum), at a fixed charge and spin. As for diffusion in equilibrium, the path needn't pass through that form, though a guest that starts there has to get out of it first. The guest may take a host atom's site while that atom stays beside it (within 3.3 Å for the lowest form, unless the path has a lower one, and about 4.7 Å on the way, or 0.3 Å more in the larger cell). It leaves out the energy to form the defect, and any trapping at others.", "method": "Plane-wave PAW DFT in our DFT code, on the host's r²SCAN lattice, with the supercell fixed and all atoms free. Forms were relaxed from many starts and joined by climbing-image elastic bands, in r²SCAN at 420 eV, in 72 sites with one mean-value k-point. The search then went on from its low forms and hops in 270 sites with one mean-value k-point. In all it took 109 relaxations and 92 bands in r²SCAN. r²SCAN's barrier is from single points on the deciding structures, at 520 eV with 2×2×2 k-points. HSE06's adds to each of those the change from r²SCAN to HSE06 in the 72-site cell, where both relaxed the forms and the bands. HSE06 had no search of its own. The barrier has no spin polarisation. Single points at 420 eV, with the searches' k-points, then tested the lowest form and the highest saddle against r²SCAN's triplet and, if that lay under 2.5 eV above, against a start with opposite spins. Warnings about magnetism can come from those. A charged cell has a uniform background, and no correction, which would nearly cancel in a barrier. There is no zero-point, thermal, spin–orbit or added dispersion term.", "known_errors": "Against measured barriers of interstitials, r²SCAN missed 13 in covalent semiconductors, mostly silicon, by 0.11 eV on average (at worst 0.75 too low); 5 of H, Li and He in TiO₂, SnO₂ and In₂O₃ by 0.42 eV on average (at worst 1.15 too low); and 10 loosely measured ones, most in nitrides, by 0.43 eV on average (at worst 1.15 too low). HSE06 did about as well. None was of a halogen or in HfO₂, ZrO₂ or Al₂O₃, and a measured barrier can include trapping or be along a harder direction. The search can miss a lower form or path. A second one, with other random starts and twice the effort, moved 3 of 97 barriers by over 0.1 eV. VASP, on the same structures, came within 0.02 eV of 18 r²SCAN barriers of closed-shell defects in hosts with a gap, on average, and 0.11 at worst.", "migration_barrier_eV": {"r2SCAN": 0.62, "HSE06": 0.69}, "r2SCAN_barrier_is_for_travel": "along [0 0 1]", "directions": {"about": "These are r²SCAN's as relaxed, and those by extent count from form A. Directions and planes are in the conventional cell, and stand for their equivalents, which together may span more dimensions than one path does. All but the lowest had a lighter search, and so are upper bounds.", "r2SCAN_barriers_by_extent_of_travel_eV": {"along [0 0 1]": 0.62, "in all three dimensions": 0.91}}, "path": {"about": "Structures and energies here are r²SCAN's as relaxed, before the final single points, and energies count from form A. A letter stands for all of a form's copies by symmetry, and a hop may be taken either way. Up to five of the lowest forms are listed, with those on the path. Other atoms than those named may lie well off their sites.", "forms": {"A": {"r2SCAN_energy_eV": 0.0, "is": "N between the sites. Nearest to the guest are 2 O at 1.27 to 1.30 Å."}, "B": {"r2SCAN_energy_eV": 0.17, "is": "N 0.8 Å from a site of Sn, with a displaced Sn atom 2.2 Å from it. Nearest to the guest are 3 O at 1.40 to 1.42 Å."}, "C": {"r2SCAN_energy_eV": 0.17, "is": "N 0.9 Å from a site of Sn, with a displaced Sn atom 2.2 Å from it. Nearest to the guest are 2 O at 1.27 to 1.28 Å."}, "D": {"r2SCAN_energy_eV": 0.25, "is": "N between the sites. Nearest to the guest are 2 O at 1.27 to 1.30 Å."}, "E": {"r2SCAN_energy_eV": 0.26, "is": "N between the sites. Nearest to the guest are 3 O at 1.38 to 1.53 Å."}}, "hops": [{"hop": 1, "between": ["A", "A"], "largest_moves": "N by 0.9 Å and O by 0.8 Å", "r2SCAN_energies_along_it_eV": [0.0, 0.43, 0.26, 0.14, 0.0]}, {"hop": 2, "between": ["A", "D"], "largest_moves": "O by 0.7 Å, O by 0.6 Å and N by 0.4 Å", "r2SCAN_energies_along_it_eV": [0.0, 0.24, 0.43, 0.31, 0.26]}, {"hop": 3, "between": ["D", "D"], "largest_moves": "N by 1.0 Å", "r2SCAN_energies_along_it_eV": [0.25, 0.39, 0.62, 0.57, 0.58, 0.39, 0.25], "is_the_highest": true}], "a_sequence_of_hops_that_repeats": [1, 2, 3, 2], "at_the_highest_saddle": "Nearest to the guest are 2 O at 1.35 to 1.39 Å and 1 O at 1.67 Å.", "in_HSE06": "Its value is from another path than this one, which comes close in r²SCAN."}, "r2SCAN_as_relaxed_by_sites_in_the_supercell_eV": {"72": 0.59, "270": 0.62, "72, for the larger cell's form and saddle": 0.58}, "structures": {"about": "The cells are the host's r²SCAN ones. The atoms are those within 4.5 Å of the guest, in Å from it, as r²SCAN relaxed them. The saddle needn't lie beside the lowest form.", "space_group": "P4_2/mnm (136)", "conventional_cell_ang": [[4.76, 0.0, 0.0], [0.0, 4.76, 0.0], [0.0, 0.0, 3.2]], "supercell_ang": [[14.28, 0.0, 0.0], [0.0, 14.28, 0.0], [0.0, 0.0, 16.002]], "lowest_form": ["N 0.00 0.00 0.00", "O 0.41 0.92 -0.78", "O 0.95 -0.87 0.21", "O -1.36 -1.40 -1.08", "O -2.11 1.13 0.49", "O 0.42 1.45 2.03", "Sn 2.37 0.00 -1.28", "Sn -0.61 -2.58 0.49", "Sn -0.65 2.57 0.60", "O -1.35 -1.42 2.01", "Sn 2.04 0.14 2.18", "O 1.07 -0.87 -2.67", "O 2.83 0.92 0.46", "Sn -2.92 0.04 -1.11", "O -1.88 0.93 -2.68", "O 0.46 -3.27 -1.09", "Sn -2.88 0.02 2.08", "Sn -0.44 -2.36 -2.72", "O -1.34 3.28 -1.15", "Sn -0.60 2.50 -2.86", "O 1.00 -0.87 3.64", "O 0.48 -3.26 2.05", "O -3.75 -0.94 0.48", "O 0.97 3.78 0.46", "O 3.47 -1.57 -1.13", "O 3.32 -1.44 2.02", "O 2.83 1.06 -2.84", "O -1.92 0.92 3.66", "O -1.43 3.39 2.21", "Sn -0.47 -2.35 3.67", "O -2.02 -3.92 0.47", "Sn -0.46 2.37 3.73"], "highest_saddle": ["N 0.00 0.00 0.00", "O -0.64 0.61 -1.02", "O -0.52 -1.30 0.04", "O -0.76 0.72 1.30", "O 1.77 1.67 -0.02", "Sn -2.58 -0.25 -0.01", "O 2.02 -0.92 -1.59", "O 2.05 -0.93 1.55", "Sn 0.68 2.42 1.56", "Sn 0.73 2.47 -1.60", "Sn 3.03 0.01 -0.02", "Sn 0.68 -2.46 1.65", "Sn 0.67 -2.46 -1.70", "O -0.31 3.28 -0.03", "O -2.74 -1.06 1.74", "O -2.72 -1.03 -1.79", "O -0.28 -1.47 3.17", "O -0.30 -1.43 -3.21", "O 1.48 -3.27 -0.03", "O -3.27 1.55 -0.04", "Sn -1.73 -0.04 3.21", "O 1.52 1.42 3.14", "O 1.48 1.40 -3.17", "Sn -1.83 -0.11 -3.36", "O -0.85 -3.80 1.56", "O -0.86 -3.79 -1.62", "O 3.94 0.89 1.59", "O 3.93 0.90 -1.64", "Sn 3.01 -0.02 3.18", "Sn 3.00 -0.02 -3.22"]}, "warnings_in_any_run_including_those_set_aside": {"cutoff_below_recommended": "The cutoff of 420 eV is below the recommended 500 eV.", "barrier_in_doubt": "The path is highest at an end point, so it has no barrier, to the accuracy of force_tolerance.", "neb_end_point": "The last end point has a residual force of 0.292 eV/Å, so the barrier from this end point is underestimated.", "lost_moment": "An atom or the cell lost its initial magnetic moment."}, "run_times": ["a first look at one charge, with several r²SCAN relaxations side by side, in our DFT code (73 atoms): 340 s on 16 vCPUs (AMD EPYC).", "a stretch of the search, which is many r²SCAN relaxations and elastic bands, in our DFT code, 6 runs (73 to 271 atoms): 412 to 7,052 s each on 16 vCPUs (AMD EPYC).", "r²SCAN single point, in our DFT code, 2 runs (73 atoms): 18 to 20 s each on 16 vCPUs (AMD EPYC).", "r²SCAN single point, at the higher cutoff and on the finer mesh, in our DFT code, 5 runs (271 atoms): 358 to 383 s each on 16 vCPUs (AMD EPYC).", "relaxations in r²SCAN and then in HSE06, in our DFT code, 2 runs (73 atoms): 50 to 66 s each on 16 vCPUs (AMD EPYC).", "elastic bands in r²SCAN and then in HSE06, with their ends' relaxations, in our DFT code, 3 runs (73 atoms): 310 to 620 s each on 16 vCPUs (AMD EPYC).", "HSE06 single point, in our DFT code (73 atoms): 43 s on 16 vCPUs (AMD EPYC).", "r²SCAN single points that test a closed shell against spin-polarised states, in our DFT code (271 atoms): 835 s on 16 vCPUs (AMD EPYC).", "r²SCAN and HSE06 single points that test a closed shell against spin-polarised states, in our DFT code, 2 runs (73 atoms): 150 to 178 s each on 16 vCPUs (AMD EPYC)."]}